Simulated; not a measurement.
{"formula": "Cs2CuAuF8", "space_group": "Immm", "property": "spin–orbit splittings at the band edges", "method": {"name": "r²SCAN with spin–orbit coupling", "program": "dft", "known_error": "In our tests on 11 semiconductors with no atom heavier than tellurium, r²SCAN's split-off energies were typically 5% under the measured ones (in Carrier and Wei, arXiv:cond-mat/0403409), while its gaps are usually too narrow, and its spin splittings have had only one test against measurement (Sakano et al., arXiv:1205.3005)."}, "notes": ["The bands, and so the gap, were made self-consistent with spin–orbit coupling, with no atom moved.", "The crystal has an inversion, which with time reversal keeps every level twofold, so no band's spins are split.", "Coordinates of k are in the reciprocal axes of the conventional cell.", "The remaining notes are on the crystal's structure and ground state.", "r²SCAN puts Cu's and Ag's filled d levels too high, so such a compound's gap is typically 1 to 2 eV too narrow, and can close.", "With spin–orbit coupling a gap in r²SCAN is usually too narrow, so it needn't be nearer the real one than the gap without."], "values": {"r²SCAN_gap_without_the_coupling_eV": 1.76, "r²SCAN_gap_with_the_coupling_eV": 1.48, "valence_top_at": "Γ", "conduction_bottom_at": "zone-boundary point k = (0, 0, 1)", "valence_spin_splitting_meV": 0, "valence_spin_splitting_coefficient_α_eV_Å": 0, "conduction_spin_splitting_meV": 0, "conduction_spin_splitting_coefficient_α_eV_Å": 0}, "structure": {"cell": {"a": 5.336, "b": 6.448, "c": 12.482}, "sites": [["Cs", "4i", 0, 0, 0.2198], ["Cu", "2b", 0, 0.5, 0.5], ["Au", "2d", 0.5, 0, 0.5], ["F", "4g", 0, 0.2011, 0], ["F", "4j", 0.5, 0, 0.3449], ["F", "8l", 0, 0.3098, 0.3994]], "relaxed_in": "r²SCAN", "starting_structure": "a calculated one, made by putting other elements into a structure from the Materials Project or the Crystallography Open Database and relaxing it with the learned potential PET-OMat"}, "ground_state": {"method": "r²SCAN", "program": "dft", "energy_above_hull_meV_per_atom": 26, "magnetic_order": "none"}, "notes_on_the_results": {"notes": ["Without the coupling, the valence edge at Γ has three levels within 258 meV. With it, the second pair of levels there lies 360 meV lower than the first, and the third 580 meV lower. The closest fit to one threefold level has a split-off energy of 433 meV, with the reverse of the coupling's sign in p orbitals. That doesn't count as a value, since without the coupling another level lies only 175 meV beyond them, and may be among those pairs.", "Without the coupling, the conduction edge isn't a threefold level that lies clear of the other bands, so it gets no split-off energy."]}, "run_times": {"this_property": ["r²SCAN+SOC single point with band energies (12 atoms, 48 k-points, with a search for the band edges over many further k-points): 18 s on 16 vCPUs (Intel Xeon)."]}}